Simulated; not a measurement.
{"formula": "Li2Mg3Au2Cd", "space_group": "P-4m2", "property": "plasma frequency and Fermi velocity", "method": {"name": "r²SCAN", "program": "The DFT code and BoltzTraP2 26.3.1", "known_error": "In our tests on 28 metals, its plasma frequencies missed the measured ones by 13% in the median and were mostly too high, most of all in the magnets Fe and FeSn, at 1.7 and 2.6 times the measured."}, "notes": ["BoltzTraP2 interpolated the bands from 356 irreducible k-points. The sums over the Fermi surface are at 300 K, without spin–orbit coupling. The plasma frequency is Drude's, unscreened. All electrons are taken to have one mean free path λ, which isn't calculated. Correlations that make electrons heavier are left out."], "structure": {"cell": {"a": 4.621, "c": 6.55}, "sites": [["Li", "2g", 0, 0.5, 0.2551], ["Mg", "1a", 0, 0, 0], ["Mg", "1b", 0.5, 0.5, 0], ["Mg", "1c", 0.5, 0.5, 0.5], ["Au", "2g", 0, 0.5, 0.7597], ["Cd", "1d", 0, 0, 0.5]], "relaxed_in": "r²SCAN", "starting_structure": "a calculated one from the Open Quantum Materials Database"}, "values": {"plasma_frequency_eV": 6.99, "rms_fermi_velocity_1e5_m_per_s": 10.6, "resistivity_times_mean_free_path_1e-16_ohm_m2": 11.1, "lowest_plasma_frequency_eV": 6.6, "highest_plasma_frequency_eV": 7.18, "resistivity_times_mean_free_path_along_best_axis_1e-16_ohm_m2": 10.4, "resistivity_times_mean_free_path_along_worst_axis_1e-16_ohm_m2": 12.7}, "ground_state": {"method": "r²SCAN", "program": "dft", "energy_above_hull_meV_per_atom": 0, "magnetic_order": "none"}, "notes_on_the_results": {"notes": ["The plasma frequency is 7.18 eV in the ab plane and 6.60 along c, with a root mean square of 6.99. On their own k-mesh, these sums have 0.29 states per eV and atom at the Fermi level.", "The resistivity times λ is 10.4 × 10⁻¹⁶ Ω m² in the ab plane and 12.7 along c, with a harmonic mean of 11.1."]}, "run_times": {"this_property": ["r²SCAN single point with band energies, 2 runs (8 atoms, 288 k-points): 23 s (bands at 60 k-points) and 30 s (bands at 144 k-points) on 4 vCPUs (Intel Xeon).", "r²SCAN single point with band energies, 3 runs (8 atoms, 288 k-points): from 12 s (bands at 356 k-points) to 20 s (bands at 320 k-points) on 16 vCPUs (Intel Xeon), summing to 45 s.", "BoltzTraP2, band interpolation and Boltzmann transport, 3 runs (8 atoms): from 10 s (5 bands, 144 irreducible k-points) to 13 s (6 bands, 356 irreducible k-points) on 4 vCPUs (AMD EPYC), summing to 34 s.", "Together these used 18 vCPU-minutes."]}}